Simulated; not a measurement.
{"formula": "Mg3Au2Ga4", "space_group": "C2/m", "property": "electric field gradients and quadrupole couplings", "method": {"name": "r²SCAN", "program": "dft", "known_error": "These runs use's own PAW data, which differ from the ground state's."}, "notes": ["The gradients are for atoms at rest. Vzz is the tensor's principal value of largest size. A coupling is the size of eQVzz/h, for the isotope's tabulated quadrupole moment Q (Stone, IAEA, INDC(NDS)-0833, 2021). A site's number counts its element's sites in the structure's order.", "Spin–orbit coupling is left out, which can move the gradients at and beside Au. In our tests it moved some heavy elements' by next to nothing, and Bi's in Bi₂Se₃ by over half."], "values": {"sites": {"Mg1": {"Vzz_1e21_V_per_m2": 0.93, "asymmetry": 0.25, "isotope": "25Mg", "quadrupole_coupling_size_MHz": 4.46, "highest_NQR_line_MHz": 1.32}, "Mg2": {"Vzz_1e21_V_per_m2": 0.57, "asymmetry": 0.19, "isotope": "25Mg", "quadrupole_coupling_size_MHz": 2.74, "highest_NQR_line_MHz": 0.816}, "Au": {"Vzz_1e21_V_per_m2": 28.5, "asymmetry": 0.21, "Vzz_axis": "at 82° to its shortest bond (to Ga)", "isotope": "197Au", "quadrupole_coupling_size_MHz": 377, "highest_NQR_line_MHz": 190}, "Ga1": {"Vzz_1e21_V_per_m2": 3.88, "asymmetry": 0.13, "isotope": "69Ga", "quadrupole_coupling_size_MHz": 16.0, "highest_NQR_line_MHz": 8.04}, "Ga2": {"Vzz_1e21_V_per_m2": 6.27, "asymmetry": 0.36, "isotope": "69Ga", "quadrupole_coupling_size_MHz": 25.9, "highest_NQR_line_MHz": 13.2}}}, "structure": {"cell": {"a": 10.324, "b": 4.218, "c": 8.436, "beta": 115.58}, "sites": [["Mg", "2a", 0, 0, 0], ["Mg", "4i", 0.3111, 0, 0.3703], ["Au", "4i", 0.3975, 0, 0.7352], ["Ga", "4i", 0.0077, 0, 0.3543], ["Ga", "4i", 0.2522, 0, 0.9168]], "relaxed_in": "r²SCAN", "starting_structure": "a calculated one from the Alexandria database"}, "ground_state": {"method": "r²SCAN", "program": "dft", "energy_above_hull_meV_per_atom": 22, "magnetic_order": "none"}, "notes_on_the_results": {"notes": ["By Löwdin's projections in the DFT code, Au's d orbitals hold 9.68 electrons, and dxy + dx²−y² − (dxz + dyz)/2 − dz² is −0.08, with z along the axis of Vzz. These counts move charge from anions to cations, so they compare only between sites with like neighbours, and to about 0.03 electron. A positive imbalance makes Vzz more positive, but uneven p orbitals, which aren't counted, often outweigh it.", "The gradient at Au is less sure than the known error says. Those of linear gold(I) were 11 to 38% too small, and those of square-planar gold(III) up to 1.9 mm/s off, most of all where the measured one is near zero.", "At Mg1, Mg2, Ga1 and Ga2, a coarser mesh of k-points may change the gradient by up to a quarter, or by 0.04 × 10²¹ V/m² where it is small."]}, "run_times": {"this_property": ["r²SCAN single point with electric field gradients (9 atoms, 2,700 k-points): 78 s on 16 vCPUs (Intel Xeon).", "r²SCAN single point with electric field gradients on a coarser k-mesh as a check (9 atoms, 1,152 k-points): 36 s on 4 vCPUs (Intel Xeon).", "r²SCAN single point (9 atoms, 576 k-points): 18 s on 16 vCPUs (AMD EPYC).", "Together these used 28 vCPU-minutes."]}}